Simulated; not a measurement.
{"formula": "VB2O4", "space_group": "C2/c", "property": "magnetocrystalline anisotropy and orbital moments", "method": {"name": "r²SCAN with spin–orbit coupling, in the projected form, by second variation", "program": "dft", "known_error": "On insulators with first-row d³ or high-spin d⁵ ions in our tests, it missed the measured anisotropy by up to 0.35 meV per magnetic atom. On eight of those in the DFT code, second variation missed by up to 0.13 meV, which was half of that crystal's measured value, and gave the wrong sign for one with a tiny anisotropy. r²SCAN has no unique form for spins that can tilt. On 60 random magnets with small cells, in the DFT code but with older PAW data and coarser k-meshes, the spin–orbit part in its multicollinear form, which we trust less, differed from the projected form's by a median of 21%, and had the other sign for 6. In the projected form, second variation came within 10% of self-consistent runs for 56 of the 58 of those that had both."}, "notes": ["Spin–orbit coupling is added to the collinear state by second variation. In r²SCAN the spin moments within atomic spheres are V ±2.12 μB. This calculation leaves out the U, so its moments and gap differ from the ground state's. Without spin–orbit coupling, and on a rough k-mesh, the gap is about 3.0 eV.", "The anisotropy is for 0 K, and includes the dipolar energy. We haven't tested the orbital moments against measurements.", "The remaining notes are on the crystal's structure and ground state.", "In our tests on oxides, the gap in r²SCAN with a U missed measured ones by 0.5 eV on average, and was about as often too wide as too narrow.", "r²SCAN+U can choose the wrong magnetic order, or give one to a crystal that really has none."], "caution": "Some of these results are doubtful; see the notes after them.", "structure": {"cell": {"a": 9.576, "b": 5.574, "c": 4.443, "beta": 108.67}, "sites": [["V", "4e", 0, 0.1413, 0.25], ["B", "8f", 0.1864, 0.3928, 0.8752], ["O", "8f", 0.1389, 0.4128, 0.5334], ["O", "8f", 0.1481, 0.1508, 0.9797]], "relaxed_in": "r²SCAN+U (U = 1 eV on V)", "starting_structure": "a calculated one from the Open Quantum Materials Database"}, "values": {"anisotropy_constant_MJ_per_m3": 0.085, "anisotropy_energy_meV_per_magnetic_atom": 0.03, "easy_axis": "[0.14 0 1]", "hard_axis": "b", "direction_is_clear_of_the_known_error": false, "orbital_moments_μB": {"spins along [0.14 0 1]": {"V": -0.026}, "spins along [1 0 0.07]": {"V": -0.021}}}, "ground_state": {"method": "r²SCAN+U", "program": "dft", "energy_above_hull_meV_per_atom": 0, "magnetic_order": "antiferromagnetic"}, "notes_on_the_results": {"notes": ["In the calculated order, spins are opposed in all of the V–V pairs at 2.72 Å. The real crystal's pattern can be another.", "The easiest direction comes out as [0.14 0 1]. Spins along [1 0 0.07] cost 0.0298 meV per magnetic atom more, and along b, the hardest, 0.0416. The barrier between the first two is K = 0.085 MJ/m³. K is less than semilocal functionals usually miss by in an insulator, so which direction is easier isn't settled.", "In meV per magnetic atom, the energy along [1 0 0.07] less that along [0.14 0 1] is made of +0.055 from spin–orbit coupling in second variation and −0.025 from the dipolar fields between the atoms (without a sample's shape). Half the change in each element's spin–orbit energy is V +0.055, B +0.000, O +0.000. That splits what two elements cause together equally between them, and would add up to the first part if second order were exact.", "Orbital moments are means over a site's atoms, projected on orthogonalised (Löwdin) atomic orbitals, in second variation, and positive where parallel to the atom's spin.", "The dipolar part is summed over the spin density of the run without spin–orbit coupling. It leaves out each atom's field on itself, taking an atom to be all the points that lie nearest to it. With touching spheres as the atoms, it would be −0.020 meV per magnetic atom, in place of −0.025.", "In its projected form, r²SCAN sees the spin density only along the direction that is being tested, so a tilt of the spins away from that direction has no exchange field.", "The finest k-mesh has 320 points, with a smearing of 0.05 eV. The directions are compared by their free energies at that smearing. The PAW data and the cutoff, of 594 eV, are the defaults of the DFT code."]}, "run_times": {"this_property": ["r²SCAN single point (28 atoms, 40 k-points, spin-polarised): 18 s on 4 vCPUs (Intel Xeon).", "NumPy and SciPy, dipolar sum over the spin density: 18 s on 4 vCPUs (Intel Xeon).", "r²SCAN single point with force-theorem magnetic anisotropy, continued from the converged state, 2 runs (28 atoms, 40 k-points, spin-polarised): 61 s and 4.5 min (320-point k-mesh for the non-self-consistent bands) on 4 vCPUs (Intel Xeon).", "Together these used 24 vCPU-minutes."]}}